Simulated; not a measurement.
{"formula": "AlSn4Sb5", "space_group": "R3m", "property": "refractive index and optical absorption", "method": {"name": "r²SCAN+rVV10 by independent particles, moved to HSE06's gap, without excitons, local fields, phonons or spin–orbit coupling", "program": "dft", "known_error": "In our tests on 54 crystals with direct gaps over 1.2 eV, it missed the refractive index measured below the gap by 3% on average, while Abbe numbers were about a quarter too high, and absorption near the edge was often only half the measured."}, "notes": ["Local fields would lower the index and the absorption most for light polarised perpendicular to its layers. In our tests on four layered semiconductors, that index less the one within the layers was 0.2 to 0.6 too high, so a large birefringence may be half the real one, and a small one many times too small or of the wrong sign. If p, d or f levels of Sb form a band edge, spin–orbit coupling mixes them, which can shrink the spread between polarisations.", "The remaining notes are on the crystal's structure and ground state.", "With spin–orbit coupling a gap in r²SCAN+rVV10 is usually too narrow, so it needn't be nearer the real one than the gap without."], "caution": "Some of these results are doubtful; see the notes after them.", "structure": {"cell": {"a": 4.357, "c": 68.837}, "sites": [["Al", "3a", 0, 0, 0], ["Sn", "3a", 0, 0, 0.1952], ["Sn", "3a", 0, 0, 0.3873], ["Sn", "3a", 0, 0, 0.6079], ["Sn", "3a", 0, 0, 0.8005], ["Sb", "3a", 0, 0, 0.1543], ["Sb", "3a", 0, 0, 0.3463], ["Sb", "3a", 0, 0, 0.5477], ["Sb", "3a", 0, 0, 0.7398], ["Sb", "3a", 0, 0, 0.9619]], "relaxed_in": "r²SCAN+rVV10", "starting_structure": "a calculated one from the Alexandria database"}, "values": {"refractive_index_at_long_wavelengths": 3.61, "electronic_permittivity": 13.0, "refractive_index_at_589_nm": 3.96, "refractive_index_at_589_nm_by_polarisation": {"across c": 4.05, "along c": 3.82}, "birefringence_at_long_wavelengths": 0.119, "birefringence_at_589_nm": 0.232, "abbe_number": null, "onset_of_direct_absorption_at_1_per_μm_eV": 1.17, "onset_above_band_gap_eV": 0.68, "onset_of_direct_absorption_at_10_per_μm_eV": 1.45, "direct_absorption_at_589_nm_per_μm": 21, "efficiency_of_an_ideal_solar_cell_0.5_μm_thick_by_direct_absorption_percent": 9.4}, "ground_state": {"method": "r²SCAN+rVV10", "program": "dft", "energy_above_hull_meV_per_atom": 127, "magnetic_order": "none"}, "notes_on_the_results": {"notes": ["Every transition is moved up by 0.22 eV, which makes the least direct gap 0.78 eV, as in HSE06. The band gap in HSE06 is 0.48 eV, and without phonons nothing is absorbed between the two.", "The transition across r²SCAN+rVV10's least direct gap, at Γ, is allowed: its Kane energy 2|p|²/m is 1.27 eV, as a mean over polarisations (0.00 across c and 3.8 along c).", "Direct absorption that is under 1 per μm, but can still matter in a thick piece, begins at the least direct gap of 0.78 eV.", "Some polarisation reaches 1 per μm at 0.84 eV, and at 1.19 eV all of them do, a spread of 0.35 eV. By axis, it is first reached at 1.19 eV across c and 0.84 eV along c.", "Up to 8 eV, the mean ε₂, smoothed by 0.1 eV, has a peak of 18 at 3.9 eV.", "Light of 589 nm lies above the direct gap, so the index there is the real part of a complex one, which we haven't tested and which can change fast with the wavelength. The mean index rises by 0.4502 from 656 to 486 nm, for an Abbe number of 6.6, which doesn't count, since the crystal absorbs at or near those wavelengths.", "Sunlight (AM1.5G) offers 66.8 mA/cm² above the band gap of 0.48 eV, of which a film 500 nm thick on a mirror, with no reflection at its front, absorbs 46.6 by direct transitions. With only the radiative loss of a perfect absorber with that gap, a film's efficiency would be 9.4%. With so indirect a gap a real film also absorbs with a phonon's help, as silicon does, and could be far more efficient.", "Spin–orbit coupling, which is left out, narrows the least direct gap by 0.15 eV, and may move the onsets by as much. A solar cell's efficiency could be far from this one.", "The onsets share the error of HSE06's gap. In our tests on 27 semiconductors to which it gave under 1 eV, HSE06 missed the measured gap by 0.2 eV on average.", "The remaining notes are on the crystal's structure and ground state.", "In r²SCAN+rVV10, a gap as narrow as this crystal's is often half the real one, or less."]}, "run_times": {"this_property": ["HSE06 single point with band energies, 2 runs (10 atoms, 49 k-points): 57 s (bands at 5 k-points) and 57 s (bands at 3 k-points) on 16 vCPUs (AMD EPYC).", "r²SCAN+rVV10 single point with independent-particle optics (10 atoms, 100 k-points, 131 bands, k·p interpolation between the k-points): 70 s on 4 vCPUs (AMD EPYC).", "r²SCAN+rVV10 single point with independent-particle optics (10 atoms, 100 k-points, 1 k-point for the optics, 18 empty bands): 66 s on 4 vCPUs (AMD EPYC).", "Together these used 39 vCPU-minutes."]}}